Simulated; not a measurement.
{"formula": "CaCo3Rh4O12", "space_group": "Im-3", "property": "magnetic moments under pressure", "method": {"name": "r²SCAN+U (U = 2.3 eV on Co), from cells of slightly less and more volume with the shape and atoms relaxed, at 0 K", "program": "dft", "known_error": "In our tests of r²SCAN on three strongly magnetic metals, the net moment's fall with pressure was within 12% of the measured one in two of them, but three times too small in YFe₂, and in 29 crystals whose d ln m/d ln V was 1 or more, another meta-GGA found no magnetic order in half, and typically differed by a factor of two in the rest."}, "notes": ["The remaining notes are on the crystal's structure and ground state.", "r²SCAN+U can choose the wrong magnetic order, or give one to a crystal that really has none."], "caution": "Some of these results are doubtful; see the notes after them.", "values": {"log_moment_slope_with_log_volume": 0.83, "hydrostatic_bulk_modulus_GPa": 233}, "structure": {"cell": {"a": 7.407}, "sites": [["Ca", "2a", 0, 0, 0], ["Co", "6b", 0, 0.5, 0.5], ["Rh", "8c", 0.25, 0.25, 0.25], ["O", "24g", 0, 0.1709, 0.3166]], "relaxed_in": "r²SCAN+U (U = 2.3 eV on Co)", "starting_structure": "a calculated one from the Open Quantum Materials Database"}, "ground_state": {"method": "r²SCAN+U", "program": "dft", "energy_above_hull_meV_per_atom": 64, "magnetic_order": "antiferromagnetic", "kind_of_order_is_decided_in_this_method": false}, "notes_on_the_results": {"notes": ["With 2% less and more volume (steps of 0.02 in ln V), and the shape and atoms relaxed, in the same magnetic order, the pressure changes by +4.89 and −4.45 GPa, which is a bulk modulus of 233 GPa.", "The integral of the spin density's size, which is 0.35 μB per atom, changes by −1.68% when squeezed and by +1.65% when stretched, so d ln m/d ln V is 0.83.", "Its elastic constants didn't settle whether the structure is mechanically stable, and these results are for it with its symmetry kept.", "The remaining notes are on the crystal's structure and ground state.", "The magnetic order is undecided, since the lowest states are too close to rank with confidence.", "The ground state's Fermi level lies about 0.1 eV below a gap of about 0.3 eV, with 2 holes between them for every 40 atoms.", "The crystal comes out as a metal with its U, which suits insulators: a U favours moments, and an order of charges or orbitals that would open a gap can be missed."]}, "run_times": {"this_property": ["r²SCAN+U relaxation in a fixed cell, 6 runs (40 atoms, 250 k-points, spin-polarised): from 4.8 min (1 step) to 12 min (2 steps) on 16 vCPUs (Intel Xeon), summing to 53 min."]}}